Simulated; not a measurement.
{"formula": "Ca4RuO6", "space_group": "R-3c", "property": "electronic permittivity and Born charges", "method": {"name": "HSE06 perturbation theory, with the ions held, on the structure from r²SCAN, in its magnetic order", "program": "dft", "known_error": "In our tests of HSE06 on 15 magnetic insulators, beside four in which it gave no value or didn't finish, the electronic permittivity was typically 6% from the measured one, and no crystal's mean error was much over 10%, except in two compounds of Eu, whose values were 20 and 51% too high, but no tested crystal had a moment on a 4d or 5d metal."}, "notes": ["The indices and the reflectance, at normal incidence, hold well below the gap and above the vibrations, and the polarisability is by Clausius and Mossotti's relation. A single permittivity is a mean over directions, and the single index and the reflectance follow from the mean electronic permittivity. The principal indices are listed lowest first, and the birefringence is their spread.", "Tensors have x along a and y in the plane of a and b, and a Born tensor is that of the atom at its site's listed position, with a row for each direction of the field. An element's sites are numbered in the structure's order.", "The structure's stability wasn't tested in HSE06.", "The remaining notes are on the crystal's structure and ground state.", "r²SCAN can choose the wrong magnetic order, or give one to a crystal that really has none."], "caution": "Some of these results are doubtful; see the notes after them.", "structure": {"cell": {"a": 9.36, "c": 11.048}, "sites": [["Ca", "6a", 0, 0, 0.25], ["Ca", "18e", 0.3591, 0, 0.25], ["Ru", "6b", 0, 0, 0], ["O", "36f", 0.0331, 0.1915, 0.397]], "relaxed_in": "r²SCAN", "starting_structure": "a calculated one from the Alexandria database"}, "values": {"electronic_permittivity": 4.22, "refractive_index": 2.05, "principal_refractive_indices": [2.037, 2.037, 2.089], "birefringence": 0.051, "reflectance_below_the_gap": 0.119, "electronic_polarisability_Å3_per_formula_unit": 17.3, "electronic_permittivity_tensor": [[4.15, 0, 0], [0, 4.15, 0], [0, 0, 4.36]], "born_charges_e": [{"site": "Ca1", "mean": 2.32, "tensor": [[1.6, 0, 0], [0, 1.6, 0], [0, 0, 3.77]]}, {"site": "Ca2", "mean": 2.54, "tensor": [[2.48, 0, 0], [0, 2.8, 0.45], [0, 0.34, 2.34]]}, {"site": "Ru", "mean": 3.77, "tensor": [[3.92, 0.07, 0], [-0.07, 3.92, 0], [0, 0, 3.47]]}, {"site": "O", "mean": -2.28, "tensor": [[-1.86, 0.46, -0.33], [0.31, -2.62, 0.78], [-0.33, 0.75, -2.37]]}]}, "ground_state": {"method": "r²SCAN", "program": "dft", "energy_above_hull_meV_per_atom": 15, "magnetic_order": "antiferromagnetic"}, "notes_on_the_results": {"notes": ["Where the gap without exact exchange is narrow or closed, as it is here, HSE06's electronic permittivity can be far off.", "The remaining notes are on the crystal's structure and ground state.", "Without a U, the gap in r²SCAN of a compound with moments on an open d shell can be several times too narrow.", "The ground state leaves out spin–orbit coupling, which is strong on Ru, and can change or remove the moments, and with them the order and any gap."]}, "run_times": {"this_property": ["HSE06 single point (22 atoms, 32 k-points, spin-polarised): 92 s on 16 vCPUs (AMD EPYC).", "HSE06 DFPT permittivity and Born charges with their ground state (22 atoms, 32 k-points, spin-polarised): 60 min on 16 vCPUs (Intel Xeon).", "Together these used 16 vCPU-hours."]}}